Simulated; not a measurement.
{"formula": "Mn3InSb5", "space_group": "P6/mmm", "property": "electric field gradients and quadrupole couplings", "method": {"name": "r²SCAN", "program": "dft", "known_error": "In our tests on 74 crystals, none a known magnet or with a U, 83 quadrupole couplings lay typically 10% from the measured ones, but small ones can be far off, and in four salts with nearly degenerate d orbitals Fe's Mössbauer splittings were mostly 1.6 to 3 times too large."}, "notes": ["The gradients are for atoms at rest. Vzz is the tensor's principal value of largest size. A coupling is the size of eQVzz/h, for the isotope's tabulated quadrupole moment Q (Stone, IAEA, INDC(NDS)-0833, 2021). A site's number counts its element's sites in the structure's order.", "Spin–orbit coupling is left out, which can move the gradients at and beside In and Sb. In our tests it moved some heavy elements' by next to nothing, and Bi's in Bi₂Se₃ by over half.", "The gradients are those of the magnetic state, whose order, uneven filling of the orbitals or slight distortion can give a site a gradient or an asymmetry that the structure's symmetry forbids. Where it makes a site's atoms differ, the largest is given. An NQR line leaves out the hyperfine field of that order, which would split it.", "The remaining notes are on the crystal's structure and ground state.", "r²SCAN can give a metal moments that are too large, or that the real one lacks, and can choose the wrong order.", "r²SCAN's large moments on Mn made several metals' volumes over 5% too large in our tests."], "caution": "Some of these results are doubtful; see the notes after them.", "structure": {"cell": {"a": 5.459, "c": 8.533}, "sites": [["Mn", "3f", 0.5, 0, 0], ["In", "1b", 0, 0, 0.5], ["Sb", "1a", 0, 0, 0], ["Sb", "4h", "1/3", "2/3", 0.266]], "relaxed_in": "r²SCAN", "starting_structure": "a calculated one from the Open Quantum Materials Database"}, "values": {"sites": {"Mn": {"Vzz_1e21_V_per_m2": -5.66, "asymmetry": 0.33, "isotope": "55Mn", "quadrupole_coupling_size_MHz": 45.1, "highest_NQR_line_MHz": 13.3}, "In": {"Vzz_1e21_V_per_m2": -2.74, "asymmetry": 0.0, "isotope": "115In", "quadrupole_coupling_size_MHz": 51.1, "highest_NQR_line_MHz": 8.51}, "Sb1": {"Vzz_1e21_V_per_m2": 16.3, "asymmetry": 0.0, "Vzz_axis": "along c", "isotope": "121Sb", "quadrupole_coupling_size_MHz": 214, "highest_NQR_line_MHz": 64.1}, "Sb2": {"Vzz_1e21_V_per_m2": -26.3, "asymmetry": 0.0, "Vzz_axis": "along c", "isotope": "121Sb", "quadrupole_coupling_size_MHz": 345, "highest_NQR_line_MHz": 103}}}, "ground_state": {"method": "r²SCAN", "program": "dft", "energy_above_hull_meV_per_atom": 208, "magnetic_order": "antiferromagnetic", "kind_of_order_is_decided_in_this_method": false}, "notes_on_the_results": {"notes": ["By Löwdin's projections, Sb1's p orbital along the axis of Vzz holds 1.12 electrons, and the two across it 1.24 each on average; Sb2's p orbital along the axis of Vzz holds 1.30 electrons, and the two across it 1.04 each on average. These counts move charge from anions to cations, so they compare only between sites with like neighbours, and to about 0.03 electron. In our tests such counts followed large changes of a gradient, but not always those of about 10%.", "At Mn and In, a coarser mesh of k-points may change the gradient by up to a quarter, or by 0.04 × 10²¹ V/m² where it is small.", "The remaining notes are on the crystal's structure and ground state.", "The magnetic order is undecided, since the lowest states are too close to rank with confidence."]}, "run_times": {"this_property": ["r²SCAN single point with electric field gradients, 2 runs (18 atoms, spin-polarised): 38 s (243 k-points) and 76 s (576 k-points) on 16 vCPUs (AMD EPYC).", "r²SCAN single point (18 atoms, 300 k-points, spin-polarised): 50 s on 16 vCPUs (AMD EPYC).", "Together these used 44 vCPU-minutes."]}}